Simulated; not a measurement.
{"formula": "BaS", "space_group": "Fm-3m", "property": "point defect", "of": {"defect": "interstitial H"}, "method": {"name": "r²SCAN+rVV10 supercell at one k-point, searched from several starting structures in PBEsol, corrected for its size, and set against HSE06's band edges", "program": "VASP 6.6.1, with our DFT code for the band edges and the permittivity, and pydefect 0.10.1 for the correction", "known_error": "Hydrogen's levels were 0.07 eV from measured ones on average in eight semiconductors, though in wide gaps it came out deep where a shallow state is also seen; formation energies were 0.5 eV off for Schottky and Frenkel pairs, nearly all in halides, and a like calculation of neutral oxygen vacancies was 0.8 eV off."}, "notes": ["Charges from +1 to −1 were calculated, in a supercell of 54 atoms whose images lie 13.6 Å apart. There, at one mean-value k-point, away from Γ, VASP relaxed nine defect structures with PBEsol, and then, with r²SCAN+rVV10, the best at each charge that the defect held. A relaxation stops, often at its first step in the second functional, once it is predicted to gain under 4 meV more in the first or 8 meV in the second, and that gain is counted. One that runs out of steps may have up to 50 meV left. The size correction (after Kumagai and Oba) uses a static permittivity of 12.7.", "The remaining notes are on the crystal's structure and ground state.", "The gap in r²SCAN+rVV10 is typically 20 to 30% too narrow, by our tests."], "caution": "Some of these results are doubtful; see the notes after them.", "structure": {"cell": {"a": 6.392}, "sites": [["Ba", "4a", 0, 0, 0], ["S", "4b", 0.5, 0.5, 0.5]], "relaxed_in": "r²SCAN+rVV10", "starting_structure": "a measured one from the Crystallography Open Database"}, "values": {"host_band_gap_eV": 3.12, "stable_charges": [1, -1], "transition_levels": [{"charges": "+1/-1", "above_valence_band_eV": 2.08, "below_conduction_band_eV": 1.04}], "formation_energy_with_fermi_level_at_valence_band_top_eV": {"+1": -0.23, "-1": 3.93}, "formation_energy_with_fermi_level_in_mid_gap_eV": 1.33, "growth_for_these_energies": {"favours_the_defect": "most", "chemical_potentials_from_elements_at_0_K_eV": {"H": -0.71}, "in_equilibrium_with": ["H₂ gas at 1000 K and 1 bar"]}}, "ground_state": {"method": "r²SCAN+rVV10", "program": "our DFT code", "energy_above_hull_meV_per_atom": 0, "magnetic_order": "none"}, "notes_on_the_results": {"notes": ["Aligned by the mean electrostatic potential, HSE06's valence-band top lies 0.40 eV below r²SCAN+rVV10's, and its conduction-band bottom 0.31 eV above r²SCAN+rVV10's, whose gap is 2.41 eV with the supercell's settings. Unless it is said below, a deep level stays put while those edges move, so its depth changes by that edge's shift.", "The level (+1/−1) takes more than one electron at once (negative U), and there the charge 0 lies 0.31 eV higher with its electron self-trapped (and its self-interaction taken out).", "At a charge of +1, it has 1 S at 1.36 Å. At a charge of −1, it has 4 Ba at 2.59 Å and 4 S at 2.97 Å.", "The following capture's numbers are only for information, and aren't settled, since one of its two states is never stable. At a charge of 0 the defect can capture a hole from the valence-band top, which frees 2.38 eV. The atoms then move, by 3.4 amu^½ Å in mass-weighted distance, and give 1.30 eV to phonons, so the emission peaks at 1.09 eV. Of that relaxation, 0.21 eV is the correction for the cell's size, mostly for the ions' polarisation beyond it. The motion and its forces are only those within the cell. By the forces that set off that motion, the phonons' mean energy is 134 meV, and so the Huang–Rhys factor is 9.6. That makes the band 0.98 eV wide at half its height in the cold, and 0.99 eV at 300 K. The two states' parabolas cross 0.23 eV up, which is the classical barrier to capture without light. Any error in HSE06's gap passes into these energies. This capture is at the level (+1/0), 2.38 eV above the valence-band top and 0.73 eV below the conduction-band bottom. That isn't among the levels above, since the state at a charge of 0 misses being stable by 0.31 eV where it comes nearest. In that state the electron traps itself. 38% of its orbital is on one S, with 24% on one H nearby. The S's bond to H, of 1.36 Å, lengthens by 0.32 Å, and its 6 bonds to Ba, of 3.32 Å, shorten by between 0.04 and 0.13 Å.", "With the Fermi level at the valence-band top, the formation energy is 2.16 eV at a charge of 0. By these runs that charge is never stable.", "H₂ is taken as no richer than at 1000 K and 1 bar, and all else is at 0 K. Steam and hydrogen's other gaseous compounds are counted only as solids at 0 K, so in a crystal that hydrogen reduces easily the true formation energy is higher. With the Fermi level less than 0.23 eV above the valence-band top its energy is below zero, so it would form until it had pushed the Fermi level back.", "Only the nearest neighbours are listed, so longer bonds may be left out. HSE06 often makes so wide a gap too narrow, by a few tenths of an eV or, in the widest, by over 2 eV, so levels may lie further from one edge or both than is given, and one just inside the true gap may be missed. The edges' error also passes into the formation energies of charged states, and of those with a shallow or localised carrier."]}, "run_times": {"this_property": ["Our DFT code, r²SCAN single point, 2 runs (2 atoms): 4 s (5×5×5 k-mesh) and 4 s (8×8×8 k-mesh) on 4 vCPUs (AMD EPYC).", "Our DFT code, r²SCAN single point with band energies, 3 runs (2 atoms, 5×5×5 k-mesh): from 3 s (bands at 6 k-points) to 5 s (bands at 47 k-points) on 4 vCPUs (AMD EPYC), summing to 12 s.", "Our DFT code, HSE06 single point with band energies (2 atoms, 5×5×5 k-mesh, bands at 2 k-points): 10 s on 16 vCPUs (Intel Xeon).", "Our DFT code, r²SCAN single point with band energies (2 atoms, 7×7×7 k-mesh, bands at 4 k-points): 4 s on 4 vCPUs (Intel Xeon).", "Our DFT code, r²SCAN DFPT Γ-point phonons, permittivity and Born charges with their ground state (2 atoms, 6×6×6 k-mesh, further k-points of its own for the field's response): 11 s on 4 vCPUs (Intel Xeon).", "pydefect, finite-size charge corrections, 13 runs: 1 to 2 s each on 4 vCPUs (AMD EPYC), summing to 25 s.", "Its runs, timed or not, include those on the perfect crystal, and any on an element, but not those behind its hull of competing phases."]}}